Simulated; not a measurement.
{"formula": "NaTa3N5", "space_group": "Cmcm", "property": "Seebeck coefficient against doping and temperature", "of": {"carriers": "electrons"}, "method": {"name": "Boltzmann equation at a constant relaxation time, on r²SCAN's bands with spin–orbit coupling", "program": "The DFT code and BoltzTraP2 26.3.1", "known_error": "In our tests on six undoped semimetals at 300 K, it had the wrong sign in four, and missed the measured coefficients by 9 to 177 μV/K. In later tests with the DFT code on ScAs and WSi₂, whose bands overlap by over 1 eV, it had the right signs, and missed their small coefficients by up to 7 μV/K. Our only test on a doped crystal whose bands overlap by over 0.1 eV in r²SCAN was Cu₃SbSe₄, which is really a semiconductor, and there it missed measured coefficients by up to 340 μV/K. Our checks add no k-points between the lines that a note describes, so a value can occasionally be off by several times what they show, above all where many bands cross near an edge, as in a supercell."}, "notes": ["Each mass is that of one parabolic band with as many electrons and the same conductivity or Seebeck coefficient. Those are of the electrons alone, and count the undoped crystal's own among them.", "The values without an axis are for grains of all orientations side by side.", "While one sign of carrier conducts, the coefficient depends on how the relaxation time changes with energy, and not on its length. The second set of values has scattering in proportion to the density of states, which in doped crystals missed measurements by more, nearly always falling short, and sometimes had the wrong sign. Among undoped semimetals it had the measured sign in CoSi, NbP, NbAs, TaAs and ScAs, but on r²SCAN's bands not in Fe₂VAl.", "Doping only moves the Fermi level in the static crystal's bands, which is crude at 10²¹ per cm³. Phonon drag and polarons are left out, and whether the crystal can be so doped or so heated isn't calculated."], "caution": "Some of these results are doubtful; see the notes after them.", "structure": {"cell": {"a": 4.003, "b": 10.2, "c": 10.366}, "sites": [["Na", "4c", 0, 0.0061, 0.25], ["Ta", "4c", 0, 0.2983, 0.25], ["Ta", "8f", 0, 0.3597, 0.547], ["N", "4c", 0, 0.7525, 0.25], ["N", "8f", 0, 0.1805, 0.0792], ["N", "8f", 0, 0.455, 0.1211]], "relaxed_in": "r²SCAN", "starting_structure": "a measured one from the Crystallography Open Database"}, "values": {"net_doping_per_cm3": [1e+18, 1e+19, 1e+20, 1e+21], "seebeck_coefficient_microvolt_per_K": {"300 K": [6, 6, 6, 9], "600 K": [9, 9, 10, 15], "900 K": [9, 9, 9, 15]}, "seebeck_coefficient_with_scattering_by_density_of_states_microvolt_per_K": {"300 K": [9, 9, 9, 11], "600 K": [17, 17, 18, 21], "900 K": [25, 25, 25, 28]}, "seebeck_coefficient_by_axis_microvolt_per_K": {"a": {"300 K": [15, 15, 16, 22], "600 K": [27, 28, 28, 36], "900 K": [32, 32, 33, 41]}, "b": {"300 K": [-2, -2, -2, 0], "600 K": [-3, -3, -3, 0], "900 K": [-5, -5, -4, 0]}, "c": {"300 K": [3, 3, 3, 5], "600 K": [0, 0, 0, 8], "900 K": [-6, -6, -5, 4]}}, "conductivity_over_relaxation_time_1e18_per_ohm_m_s": {"300 K": [120, 120, 120, 110], "600 K": [120, 120, 120, 110], "900 K": [110, 110, 110, 110]}, "conductivity_over_relaxation_time_by_axis_1e18_per_ohm_m_s": {"a": {"300 K": [130, 130, 130, 120], "600 K": [130, 130, 130, 120], "900 K": [120, 120, 120, 110]}, "b": {"300 K": [110, 110, 110, 110], "600 K": [110, 110, 110, 110], "900 K": [110, 110, 110, 110]}, "c": {"300 K": [110, 110, 110, 110], "600 K": [110, 110, 110, 110], "900 K": [100, 100, 100, 100]}}, "undoped_seebeck_coefficient_microvolt_per_K": {"300 K": 6, "600 K": 9, "900 K": 9}, "undoped_seebeck_coefficient_with_scattering_by_density_of_states_microvolt_per_K": {"300 K": 9, "600 K": 17, "900 K": 25}, "undoped_seebeck_coefficient_by_axis_microvolt_per_K": {"a": {"300 K": 15, "600 K": 27, "900 K": 32}, "b": {"300 K": -2, "600 K": -3, "900 K": -5}, "c": {"300 K": 3, "600 K": 0, "900 K": -6}}, "undoped_conductivity_over_relaxation_time_1e18_per_ohm_m_s": {"300 K": 120, "600 K": 120, "900 K": 110}, "undoped_conductivity_over_relaxation_time_by_axis_1e18_per_ohm_m_s": {"a": {"300 K": 130, "600 K": 130, "900 K": 120}, "b": {"300 K": 110, "600 K": 110, "900 K": 110}, "c": {"300 K": 110, "600 K": 110, "900 K": 100}}, "undoped_carriers_of_each_sign_per_cm3": {"300 K": 2.6e+21, "600 K": 2.8e+21, "900 K": 2.9e+21}, "fermi_level_above_the_conduction_band_bottom_eV": {"300 K": [0.82, 0.82, 0.83, 0.87], "600 K": [0.82, 0.82, 0.83, 0.87], "900 K": [0.82, 0.82, 0.82, 0.86]}, "conductivity_mass_in_electron_masses": {"300 K": [1.6, 1.6, 1.6, 1.7], "600 K": [1.7, 1.7, 1.7, 1.8], "900 K": [1.8, 1.8, 1.8, 1.9]}, "seebeck_mass_in_electron_masses": {"300 K": [0.65, 0.65, 0.67, 0.78], "600 K": [0.56, 0.56, 0.56, 0.61], "900 K": [0.54, 0.54, 0.54, 0.58]}, "overlap_of_these_bands_eV": 1.22}, "ground_state": {"method": "r²SCAN", "program": "dft", "energy_above_hull_meV_per_atom": 42, "magnetic_order": "none"}, "notes_on_the_results": {"notes": ["The undoped crystal's own electrons and holes change the coefficient by 10 μV/K or more up to 10²¹ per cm³ at 300 K, up to 10²¹ at 600 K and up to 10²¹ at 900 K, and the second set's often at heavier doping and lower temperature too. Those values, of which some even have their sign reversed, hang on the overlap, and on giving electrons and holes the same relaxation time. r²SCAN can close a real gap. HSE06 gives these bands no gap.", "The bands have an overlap of 1.22 eV, against an overlap of 1.20 eV without spin–orbit coupling. A narrow gap or an overlap can change much with the method, and these results with it.", "Within 0.3 eV of their bottom, the conduction bands have minima at the zone-boundary point k = (0, 1, 0.5) (one valley). Here k is in the reciprocal axes of the conventional cell. Valleys with a barrier of under 15 meV between them count as one. Where two bands cross, the interpolation can make the crossing look like a valley.", "The sums count the calculated bands' states within 1.2 eV of the band edges, with BoltzTraP2's limit on the Fermi function's argument (fd._FD_XMAX) set to 60. For the second set, our script finds the mean squared velocity at each energy in bins of 0.005 meV, on up to eight randomly shifted k-meshes.", "BoltzTraP2 interpolated the bands from 3,044 k-points that symmetry leaves distinct, and misses further points in and around the overlap by about 2 meV. The crystal's lattice planes lie up to 10.4 Å apart, so each k-point near a band edge was put on a line of 12 across the zone, at right angles to those planes. As a check, the sums were repeated with lines of half as many, and with a Fourier series that is smoother from one line to the next, and on a coarser mesh of the interpolated bands, each time with other random shifts. That changes the given tables of Seebeck coefficients and conductivities by 2% or less, with a coefficient's size taken as at least 86 μV/K and at most 500.", "If the real crystal has a gap, even HSE06 may leave it too narrow or closed, since the structure was relaxed without one, which can move the bonds that set it.", "The undoped values hang on the overlap, and the coefficient above all on the assumption that electrons and holes have the same relaxation time.", "No doping that was calculated gives the coefficient the carriers' own sign, so they have no power factor."]}, "run_times": {"this_property": ["r²SCAN+SOC single point with band energies, 6 runs (18 atoms, 240 k-points): from 28 s (bands at 40 k-points) to 74 s (bands at 226 k-points) on 16 vCPUs (AMD EPYC), summing to 4.8 min.", "r²SCAN+SOC single point with band energies, 10 runs (18 atoms, 240 k-points): from 67 s to 3.5 min (both of those: bands at 229 k-points) on 16 vCPUs (Intel Xeon), summing to 24 min.", "BoltzTraP2, band interpolation and Boltzmann transport, 4 runs (18 atoms, 9 bands): from 64 s to 2.6 min (both of those: 3,044 irreducible k-points) on 4 vCPUs (AMD EPYC), summing to 7.3 min.", "BoltzTraP2, band interpolation and search for valleys (18 atoms, 9 bands, 759 irreducible k-points): 17 s on 4 vCPUs (AMD EPYC).", "Together these used 8.3 vCPU-hours."]}}